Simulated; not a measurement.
{"formula": "Ba2NiCl6", "space_group": "P2_1/c", "property": "magnetic ground state among collinear orders", "method": {"name": "r²SCAN+U+rVV10 (U = 2.4 eV on Ni)", "program": "dft", "known_error": "On oxides and halides with a U in our tests, it told rightly whether a magnet has a net moment or is an antiferromagnet in 158 of 184, missed measured ordered moments by 0.3 μB on average, and gave an order to 10 of 11 that really have none. Its competing phases and elements may have used any of our builds. Put on one zero, their energies agreed within 0.13 meV per atom in nine of ten, but about one magnetic run in fifty ended in another state."}, "notes": ["The moments are spins alone, and a site's is that within a sphere whose radius is about 0.4 of its atom's shortest bond.", "A label such as Cl1 counts that element's sites, in the structure's order.", "In our tests on five chlorides and bromides, the gap in r²SCAN with a U was up to 1.5 eV too narrow."], "caution": "Some of these results are doubtful; see the notes after them.", "values": {"magnetic_order": "antiferromagnetic", "kind_of_order_is_decided_in_this_method": true, "net_moment_μB_per_formula_unit": 0.0, "site_moments_μB": {"Ni": [1.68, -1.68], "Cl1": [0.04, -0.04], "Cl2": [0.04, -0.04], "Cl3": [0.04, -0.04]}, "list_of_orders": [{"order": "the ground state's order (spins opposed in none of the Ni–Ni pairs at 6.58 Å and all at 6.88 Å)", "energy_meV_per_magnetic_atom": -1.1}, {"order": "spins opposed in all of the Ni–Ni pairs at 6.58 Å and all at 6.88 Å", "energy_meV_per_magnetic_atom": -0.7}, {"order": "spins opposed in all of the Ni–Ni pairs at 6.58 Å and half at 6.88 Å", "energy_meV_per_magnetic_atom": -0.6}, {"order": "spins opposed in none of the Ni–Ni pairs at 6.58 Å and half at 6.88 Å", "energy_meV_per_magnetic_atom": -0.6}, {"order": "parallel spins", "energy_meV_per_magnetic_atom": 0}]}, "structure": {"cell": {"a": 6.577, "b": 7.515, "c": 11.529, "beta": 123.71}, "sites": [["Ba", "4e", 0.2804, 0.0904, 0.7445], ["Ni", "2a", 0, 0, 0], ["Cl", "4e", 0.1744, 0.0088, 0.2455], ["Cl", "4e", 0.2139, 0.7158, 0.0378], ["Cl", "4e", 0.3408, 0.1731, 0.0364]], "relaxed_in": "r²SCAN+U+rVV10 (U = 2.4 eV on Ni)", "starting_structure": "a calculated one from the Alexandria database"}, "ground_state": {"method": "r²SCAN+U+rVV10", "program": "dft", "energy_above_hull_meV_per_atom": 11}, "notes_on_the_results": {"notes": ["By their coarse meshes of k-points, the list's energies can be several meV off.", "Spins are parallel out to 6.58 Å, and opposed in all of the Ni–Ni pairs at 6.88 Å and in all at 6.97 Å. The spins form alternating (001) layers, 4.8 Å apart. With its spins parallel, the net moment is 2.00 μB per formula unit, which counts the spin outside the spheres too.", "This is the lowest state found from seven collinear starts. The list's distances and energies, per Ni, are from rougher runs with fewer k-points, on the structure relaxed from parallel spins. With the full k-points, and relaxed only where that promised a gain, this state lies 1.1 meV per Ni below parallel spins. Relaxing this order promised next to no gain, so its structure is the one to which the parallel start relaxed. The list leaves out further states, from −0.5 up."]}}